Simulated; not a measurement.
{"formula": "Y4PdTe", "space_group": "Pnma", "property": "relaxed structure and formation energy", "method": {"name": "r²SCAN", "program": "dft", "known_error": "On alloys and other crystals with few anions or none in our tests, it missed measured formation enthalpies by 0.05 eV per atom and volumes by 1.5% on average. Its competing phases and elements may have used any of our builds. Put on one zero, their energies agreed within 0.13 meV per atom in nine of ten, but about one magnetic run in fifty ended in another state."}, "notes": ["The values with spin–orbit coupling rest on a further run, with no atom moved and the spins started along c. All the others leave it out.", "The hull is built from a list of measured and predicted phases of these elements, in the same method. Most of those were relaxed by a learned potential and then loosely by DFT, which in a few left the potential's cell as it was.", "In our tests the cohesive energies of 22 transition metals missed by 0.4 eV per atom on average, and a compound carries its elements' errors in proportion.", "The states at the Fermi level are averaged over about 0.1 eV.", "A label such as Y1 counts that element's sites, in the structure's order.", "The formation energy is relative to hcp Y (ferromagnetic in r²SCAN, unlike the real metal; the moments lower that metal by about 40 meV per Y atom), fcc Pd (ferromagnetic in r²SCAN, unlike the real metal; the moments lower that metal by about 10 meV per Pd atom) and trigonal Te.", "Our list of phases has no other structure of this formula, so none was compared.", "r²SCAN can give a metal moments that are too large, or that the real one lacks, and can choose the wrong order."], "caution": "Some of these results are doubtful; see the notes after them.", "values": {"formation_energy_eV_per_atom": -0.825, "energy_above_hull_meV_per_atom": 35, "cohesive_energy_eV_per_atom": 4.63, "band_gap_eV": 0.0, "states_at_fermi_level_per_eV_per_atom": 0.6, "unenhanced_sommerfeld_coefficient_mJ_per_K2_per_mol_of_atoms": 1.41, "density_g_per_cm3": 6.01, "volume_Å3_per_atom": 27.13, "magnetic_order": "ferromagnetic", "kind_of_order_is_decided_in_this_method": false, "net_moment_μB_per_formula_unit": 1.59, "formation_energy_with_spin_orbit_eV_per_atom": -0.821, "band_gap_with_spin_orbit_eV": 0.0, "states_at_fermi_level_with_spin_orbit_per_eV_per_atom": 0.6, "dimensions_of_bonding": 3, "is_polar": false, "nearest_neighbours_Å": {"Y–Pd": 2.88, "Y–Te": 3.19}, "neighbours": {"Y1": "3 Pd (2 at 2.90 and 1 at 3.04 Å), 1 Te at 3.20 Å and 7 Y at 3.34 to 3.65 Å", "Y2": "3 Pd (2 at 3.05 and 1 at 3.31 Å), 2 Te at 3.38 Å and 6 Y (2 at 3.61, 2 at 3.64 and 2 at 3.65 Å)", "Y3": "2 Pd at 2.88 Å (88° apart), 2 Te at 3.30 and 3.33 Å and 7 Y (1 at 3.34, 4 at 3.61 and 2 at 3.63 Å)", "Y4": "4 Te (2 at 3.19 and 2 at 3.26 Å), 6 Y (2 at 3.51, 2 at 3.61 and 2 at 3.63 Å) and 1 Pd at 3.69 Å", "Pd": "9 Y at 2.88 to 3.69 Å", "Te": "9 Y at 3.19 to 3.38 Å"}, "shortest_distances_of_other_pairs_Å": {"Pd–Pd": 4.0}, "lowest_mixture_of_other_formulas": [{"formula": "Y7Pd2Te2", "space_group": "Imm2", "share_of_atoms": 0.917, "formation_energy_eV_per_atom": -0.938, "structure_is_by_analogy": true}, {"formula": "Y", "share_of_atoms": 0.083}], "energy_above_that_mixture_meV_per_atom": 35}, "structure": {"cell": {"a": 8.415, "b": 3.998, "c": 19.355}, "sites": [["Y", "4c", -0.0079, 0.25, 0.0698], ["Y", "4c", 0.3682, 0.25, 0.9462], ["Y", "4c", 0.3466, 0.25, 0.1477], ["Y", "4c", 0.4749, 0.25, 0.7178], ["Pd", "4c", 0.2615, 0.25, 0.5512], ["Te", "4c", 0.2271, 0.25, 0.3117]], "relaxed_in": "r²SCAN", "before_relaxation": {"source": "a calculated one from the Alexandria database", "space_group": "Pnma", "cell": {"a": 8.355, "b": 3.962, "c": 19.677}, "sites": [["Y", "4c", 0.014, 0.25, 0.0696], ["Y", "4c", 0.3555, 0.25, 0.946], ["Y", "4c", 0.3644, 0.25, 0.1534], ["Y", "4c", 0.4576, 0.25, 0.7172], ["Pd", "4c", 0.23, 0.25, 0.5505], ["Te", "4c", 0.2435, 0.25, 0.3135]]}}, "notes_on_the_results": {"notes": ["DFT reaches this structure both by itself and after a learned potential has taken the relaxation's first steps. No distortion of lower symmetry was looked for, except any that an order of spins or orbitals brings, so the crystal may be unstable against one.", "Through its 1 Te, Y1 shares corners with 8 Y (Y–Te–Y 66 to 141°). Through their 2 Te, Y2 and Y3 each share edges with 2 Y, and corners with 12 Y (Y–Te–Y 66 to 144°). Through its 4 Te, Y4 shares edges with 8 Y, and corners with 16 Y (Y–Te–Y 66 to 142°). That count leaves out Pd.", "The magnetic order is undecided, since the lowest states are too close to rank with confidence."]}, "run_times": {"relaxation_and_ground_state": ["The learned potential PET-MAD, first guess at the structure, which DFT may not use (24 atoms): 16 s on 4 vCPUs (AMD EPYC).", "r²SCAN single point, 2 runs (24 atoms, 16 k-points, spin-polarised): 2.3 to 2.4 min each on 4 vCPUs (Intel Xeon).", "r²SCAN single point, 16 runs: from 24 s (24 atoms, 56 k-points, light settings) to 8.4 min (48 atoms, 28 k-points, spin-polarised, light settings) on 16 vCPUs (Intel Xeon), summing to 40 min.", "r²SCAN relaxation, 7 runs (spin-polarised): from 2.0 min (24 atoms, 30 k-points, 8 steps) to 8.7 min (48 atoms, 32 k-points, 5 steps) on 16 vCPUs (Intel Xeon), summing to 36 min.", "r²SCAN single point with band energies (24 atoms, 144 k-points, bands at 96 k-points, spin-polarised): 4.1 min on 16 vCPUs (Intel Xeon).", "r²SCAN single point with density of states (24 atoms, 32 k-points, 256-point k-mesh for the density of states, spin-polarised): 96 s on 16 vCPUs (Intel Xeon).", "r²SCAN+SOC single point with density of states (24 atoms, 32 k-points, 256-point k-mesh for the density of states): 2.5 min on 16 vCPUs (AMD EPYC).", "Together these used 23 vCPU-hours."]}}